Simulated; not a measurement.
{"formula": "Ba2V3F10", "space_group": "C2/m", "property": "band gap", "method": {"name": "HSE06, without phonons or spin–orbit coupling", "program": "dft", "known_error": "In our tests on 44 magnetic insulators of 3d metals, HSE06 missed the measured gap, mostly an edge of absorption, by 0.7 eV on average, and was usually too wide."}, "notes": ["Excitations within a partly filled d shell can absorb light far below this gap.", "Coordinates of k are in the reciprocal axes of the conventional cell.", "The remaining notes are on the crystal's structure and ground state.", "r²SCAN+U can choose the wrong magnetic order, or give one to a crystal that really has none."], "values": {"band_gap_eV": 3.95, "gap_type": "indirect, but nearly direct", "valence_top_at": "zone-boundary point k = (0.5, 0.5, 0)", "conduction_bottom_at": "Γ", "least_direct_gap_eV": 3.97, "least_direct_gap_at": "Γ", "sizes_of_the_largest_moments_within_atomic_spheres_μB": {"V": 2.26}}, "structure": {"cell": {"a": 18.862, "b": 6.108, "c": 7.894, "beta": 111.04}, "sites": [["Ba", "4i", 0.1144, 0, 0.7184], ["Ba", "4i", 0.2191, 0, 0.3205], ["V", "4g", 0, 0.2432, 0], ["V", "4i", 0.3209, 0, 0.9775], ["V", "4i", 0.4262, 0, 0.5362], ["F", "4e", 0.25, 0.25, 0], ["F", "4h", 0, 0.2599, 0.5], ["F", "4i", 0.0141, 0, 0.1913], ["F", "4i", 0.2604, 0, 0.7059], ["F", "4i", 0.3674, 0, 0.2574], ["F", "4i", 0.483, 0, 0.8145], ["F", "8j", 0.1144, 0.232, 0.035], ["F", "8j", 0.1511, 0.2586, 0.4766]], "relaxed_in": "r²SCAN+U (U = 1 eV on V)", "starting_structure": "a calculated one from the Alexandria database"}, "ground_state": {"method": "r²SCAN+U", "program": "dft", "energy_above_hull_meV_per_atom": 0, "band_gap_eV": 3.04, "magnetic_order": "antiferromagnetic"}, "run_times": {"this_property": ["HSE06 single point with band energies (30 atoms, 18 k-points, bands at 6 k-points, spin-polarised): 1.8 min on 16 vCPUs (AMD EPYC)."]}}